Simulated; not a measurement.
{"formula": "Ca2SiO4", "space_group": "Pnma", "property": "point defect", "of": {"defect": "N on O's site", "site": ["O", "4c", 0.4073, 0.25, 0.2475]}, "method": {"name": "r²SCAN supercell at one k-point, searched from several starting structures in PBEsol, corrected for its size, and set against HSE06's band edges, with the energies of the states that are stable or nearly so from a larger supercell of 280 atoms", "program": "VASP 6.6.1, with our DFT code for the band edges and the permittivity, and pydefect 0.10.1 for the correction", "known_error": "Twenty-four acceptors' levels were 0.26 eV from measured ones on average, and mostly too deep; formation energies were 0.5 eV off for Schottky and Frenkel pairs, nearly all in halides, and a like calculation of neutral oxygen vacancies was 0.8 eV off; those tests had no larger supercell, with which 21 acceptors' error fell from 0.22 to 0.16 eV."}, "notes": ["Each charge's spin was chosen at a k-point that splits degenerate levels, and in PBEsol unless another came close there, so a higher one may be the true one. Only the nearest neighbours are listed, so longer bonds may be left out. An element's sites are numbered in the order in which the structure lists them. HSE06 often makes so wide a gap too narrow, by a few tenths of an eV or, in the widest, by over 2 eV, so levels may lie further from one edge or both than is given, and one just inside the true gap may be missed. The edges' error also passes into the formation energies of charged states, and of those with a shallow or localised carrier.", "The remaining notes are on the crystal's structure and ground state.", "The gap in r²SCAN is typically 20 to 30% too narrow, by our tests."], "values": {"host_band_gap_eV": 5.93, "stable_charges": [1, 0, -1], "transition_levels": [{"charges": "+1/0", "above_valence_band_eV": 1.12, "below_conduction_band_eV": 4.81}, {"charges": "0/-1", "above_valence_band_eV": 2.83, "below_conduction_band_eV": 3.1}], "formation_energy_with_fermi_level_at_valence_band_top_eV": {"+1": 1.06, "0": 2.18, "-1": 5.01}, "formation_energy_with_fermi_level_in_mid_gap_eV": 2.05, "growth_for_these_energies": {"favours_the_defect": "most", "chemical_potentials_from_elements_at_0_K_eV": {"N": -1.03, "O": -4.34}, "in_equilibrium_with": ["N₂ gas at 1000 K and 1 bar", "solid CaO from the Materials Project", "solid Ca₂Si₅N₈ from the Materials Project"]}, "unpaired_electrons": {"+1": 2, "0": 1, "-1": 0}, "capture_of_a_carrier": {"charge_before": 0, "captures": "electron", "zero_phonon_line_eV": 3.1, "relaxation_energy_eV": 1.21, "mean_phonon_energy_meV": 72, "huang_rhys_factor": 16.7, "classical_barrier_to_nonradiative_capture_eV": 0.74, "emission_peak_if_radiative_eV": 1.89, "emission_width_at_300_K_eV": 0.74}}, "structure": {"cell": {"a": 11.206, "b": 6.748, "c": 5.075}, "sites": [["Ca", "4a", 0, 0, 0], ["Ca", "4c", 0.2193, 0.25, 0.4903], ["Si", "4c", 0.4036, 0.25, 0.9272], ["O", "4c", 0.0391, 0.25, 0.7028], ["O", "4c", 0.4073, 0.25, 0.2475], ["O", "8d", 0.1623, 0.5555, 0.297]], "relaxed_in": "r²SCAN", "starting_structure": "a measured one from the Crystallography Open Database"}, "ground_state": {"method": "r²SCAN", "program": "our DFT code", "energy_above_hull_meV_per_atom": 0, "magnetic_order": "none"}, "notes_on_the_results": {"notes": ["Charges from +1 to −1 were calculated, in a supercell of 112 atoms whose images lie 12.2 Å apart. There, at one mean-value k-point, away from Γ, VASP relaxed 46 defect structures with PBEsol, and then, with r²SCAN, the best at each charge that the defect held. A relaxation stops, often at its first step in the second functional, once it is predicted to gain under 4 meV more in the first or 8 meV in the second, and that gain is counted. One that runs out of steps may have up to 50 meV left. The size correction (after Kumagai and Oba) uses a static permittivity of 7.2 to 8.1 by axis. Each of three sites of O had its own search through the charges. The numbers here are for the site O2, on which the defect costs least in r²SCAN, to within 0.05 eV, at a charge of 0.", "Aligned by the mean electrostatic potential, HSE06's valence-band top lies 0.79 eV below r²SCAN's, and its conduction-band bottom 0.34 eV above r²SCAN's, whose gap is 4.80 eV with the supercell's settings. Unless it is said below, a deep level stays put while those edges move, so its depth changes by that edge's shift.", "With r²SCAN, VASP also relaxed the states that are stable or nearly so in a larger supercell, of 280 atoms whose images lie 16.6 Å apart, and corrected them likewise. That changed their energies by −0.01 eV at +1, −0.01 eV at 0 and +0.01 eV at −1. The results include those changes, while the structures, the relaxation that follows a capture and any other state's energy are the first cell's. Counting from the valence-band top, the first cell alone gave (+1/0) at 1.11 eV; (0/−1) at 2.82 eV.", "At a charge of −1, it has 1 Si at 1.65 Å and 3 Ca at 2.28 to 2.35 Å, where O had 1 Si at 1.63 Å and 3 Ca at 2.36 to 2.44 Å. At a charge of 0, with one unpaired electron and 80% of the atoms' spin on one N, it has 1 Si at 1.71 Å and 3 Ca at 2.42 to 2.47 Å, where O had 1 Si at 1.63 Å and 3 Ca at 2.36 to 2.44 Å. At a charge of +1, with two unpaired electrons and 74% of the atoms' spin on one N, it has 1 Si at 1.75 Å and 2 Ca at 2.56 Å, where O had 1 Si at 1.63 Å and 3 Ca at 2.36 to 2.44 Å (of which 1 Ca is now 2.65 Å away).", "At a charge of 0 the defect can capture an electron from the conduction-band bottom, which frees 3.10 eV. The atoms then move, by 1.9 amu^½ Å in mass-weighted distance, and give 1.21 eV to phonons, so the emission peaks at 1.89 eV. Of that relaxation, 0.40 eV is the correction for the cell's size, mostly for the ions' polarisation beyond it. The motion and its forces are only those within the cell. By the forces that set off that motion, the phonons' mean energy is 72 meV, and so the Huang–Rhys factor is 17. That makes the band 0.70 eV wide at half its height in the cold, and 0.74 eV at 300 K. The two states' parabolas cross 0.74 eV up, which is the classical barrier to capture without light. Any error in HSE06's gap passes into these energies. Stiff modes rule the phonons' mean energy, so the Huang–Rhys factor is a lower bound. In our tests in GaN, this method's emission peaks were 0.15 to 0.9 eV too low.", "The levels on the other sites are only for information, and are from r²SCAN's energies in the first supercell, counted from HSE06's valence-band top. On O3 it costs 0.16 eV more in mid-gap, and has (+1/0) at 1.49 eV; (0/−1) at 3.05 eV. On O1 it costs 0.20 eV more in mid-gap, and has (+1/0) at 1.30 eV; (0/−1) at 3.04 eV.", "N₂ and O₂ are taken as no richer than at 1000 K and 1 bar, and all else is at 0 K. With the Fermi level less than 0.92 eV below the conduction-band bottom its energy is below zero, so it would form until it had pushed the Fermi level back."]}, "run_times": {"this_property": ["Our DFT code, r²SCAN single point (28 atoms, 24 k-points): 14 s on 4 vCPUs (AMD EPYC).", "Our DFT code, HSE06 single point with band energies (28 atoms, 18 k-points, bands at 8 k-points): 2.5 min on 16 vCPUs (AMD EPYC).", "Our DFT code, r²SCAN single point with band energies (28 atoms, 64 k-points, bands at 4 k-points): 24 s on 4 vCPUs (AMD EPYC).", "Our DFT code, r²SCAN DFPT Γ-point phonons, permittivity and Born charges with their ground state (28 atoms, 24 k-points, further k-points of its own for the field's response): 63 s on 16 vCPUs (AMD EPYC).", "pydefect, finite-size charge corrections, 46 runs: 2 to 3 s each on 4 vCPUs, summing to 93 s.", "Its runs, timed or not, include those on the perfect crystal, and any on an element, but not those behind its hull of competing phases."]}}